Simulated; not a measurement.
{"formula": "Co3S4", "space_group": "Fd-3m", "property": "a structure, formation energy and energy above competing phases from up to four learned potentials", "method": {"name": "a look by learned potentials, starting from the crystal as relaxed in r²SCAN", "program": "UPET 0.3.1; MACE 0.3.16; ASE 3.30", "run_in": "the learned potential PET-OMATPES", "as_run": ["Learned potentials relaxed the crystal again, with its symmetry kept, so the structure and all values here come from their relaxations and not from DFT's. They give no moments and no gap. This is PET-OMATPES's structure."], "in_general": "Up to four learned potentials, and not DFT, relax the crystal, its elements and its likeliest competing phases: PET-MAD 1.6 and PET-OMATPES, which learned r²SCAN, and PET-OMat and MACE-MPA-0, which learned PBE. The first that suits it gives the values. None has dispersion or tells magnetic orders apart. For nine in ten dense, nonmagnetic crystals, volume was within 1% of r²SCAN's, and energy above competing phases within 25 meV per atom. ASE relaxes each structure, and our own scripts compare their energies. A gas is taken as a solid, with a fixed correction to r²SCAN's gas in the potentials that learned that functional.", "caveats": ["In our tests against r²SCAN, PET-OMATPES's formation energies were typically 0.1 eV too low for each Co (with a scatter of 0.1)."]}, "notes": ["potential | learned from | space group | volume (Å³ per atom) | formation energy (eV per atom) | height above the lowest mixture (meV per atom)", "In our tests against r²SCAN, PET-OMATPES's formation energies were typically 0.1 eV too low for each Co (with a scatter of 0.1).", "Fixed settings of the potentials' relaxations of a crystal and its competing phases, unless a run says otherwise: BFGS moves the atoms and the cell together, in steps of up to 0.15 Å, until the forces are under 0.003 eV/Å or ten energies in a row lie within 0.04 meV per atom. It stops after 300 steps, or fewer in a cell of over 20 atoms, and has then settled only if its energy moved by under 2 meV per atom in the last fifth of those steps."], "caution": "Some of these results are doubtful; see the notes after them.", "structure": {"origin_choice": 2, "cell": {"a": 9.446}, "sites": [["Co", "8a", 0.125, 0.125, 0.125], ["Co", "16d", 0.5, 0.5, 0.5], ["S", "32e", 0.2618, 0.2618, 0.2618]], "relaxed_in": "r²SCAN", "starting_structure": "a measured one from the Crystallography Open Database"}, "values": {"volume_in_a_learned_potential_at_its_own_relaxed_structure_in_Å³_per_atom": 14.04, "formation_energy_in_a_learned_potential_at_its_own_relaxed_structures_in_eV_per_atom": -0.512, "energy_above_competing_phases_in_a_learned_potential_at_its_own_relaxed_structures_in_meV_per_atom": -35}, "notes_on_the_results": {"notes": ["Learned potentials relaxed the crystal again, with its symmetry kept, so the structure and all values here come from their relaxations and not from DFT's. They give no moments and no gap. This is PET-OMATPES's structure.", "Relaxed Co₃S₄: space group Fd-3m, 14 atoms in the primitive cell, 14.04 Å³ per atom, 5.16 g/cm³", "{\"group\": \"Fd-3m\", \"origin\": 2, \"cell\": {\"a\": 9.229}, \"sites\": [[\"Co\", \"8a\", 0.125, 0.125, 0.125], [\"Co\", \"16d\", 0.5, 0.5, 0.5], [\"S\", \"32e\", 0.2566, 0.2566, 0.2566]]}", "Neighbours: Co1 has 4 S at 2.10 Å [CoS₄ tetrahedron]. Co2 has 6 S at 2.25 Å [CoS₆ octahedron, angles 87 to 93°]. S has 4 Co (1 at 2.10 and 3 at 2.25 Å). The shortest Co–Co distance is 3.26 Å.", "PET-OMATPES | r²SCAN | Fd-3m | 14.04 | −0.512 | −35", "PET-OMat | PBE | Fd-3m | 14.30 | −0.430 | −42", "MACE-MPA-0 | PBE | Fd-3m | 14.29 | −0.434 | −64", "Each potential's energies are on its own scale. It relaxed the elements too, and the listed phases that were likeliest to compete: 6 compounds of other formulas. In PET-OMATPES the energy above these competing phases is −35 meV per atom, which is the height above the mixture.", "PET-MAD is left out, since it learned from calculations without spin. Given the above, the following numbers count as no result, and can be far off. PET-MAD gave a volume of 14.09 Å³ per atom, a formation energy of −0.698 eV per atom and a height of −29 meV per atom above the lowest mixture.", "In PET-OMATPES, MACE-MPA-0 and PET-MAD, the lowest mixture is 71% Co₂S₃ (from the Materials Project, space group R-3c) and 29% CoS (from our own calculations, space group F-43m), by atoms. In PET-OMat, it is 95% Co₂S₃ (from the Materials Project, space group R-3c) and 5% elemental Co (space group P6_3/mmc), by atoms.", "Relaxing the crystal took 4 steps in PET-OMATPES (from PET-OMat's result), 6 steps in PET-OMat and 6 steps in MACE-MPA-0."]}, "run_times": {"this_calculation": ["The learned potentials MACE-MPA-0, PET-MAD, PET-OMat and PET-OMATPES, relaxation in each, 11 runs: from 15 s (2 atoms) to 1.9 min (32 atoms) on 4 vCPUs (AMD EPYC), summing to 6.2 min."]}}